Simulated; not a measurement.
{"formula": "CdZnF4", "space_group": "I4_1/a", "property": "electric field gradients and quadrupole couplings", "method": {"name": "r²SCAN", "program": "dft", "known_error": "In our tests on 74 crystals, 83 quadrupole couplings of various elements lay typically 10% from the measured ones, and within 25% four times in five, though small ones can be far off."}, "notes": ["The gradients are for atoms at rest. Vzz is the tensor's principal value of largest size. A coupling is the size of eQVzz/h, for the isotope's tabulated quadrupole moment Q (Stone, IAEA, INDC(NDS)-0833, 2021).", "The remaining notes are on the crystal's structure and ground state.", "The gap of a halide in r²SCAN is typically 25 to 35% too narrow, by our tests."], "caution": "Some of these results are doubtful; see the notes after them.", "structure": {"origin_choice": 2, "cell": {"a": 5.221, "c": 10.872}, "sites": [["Cd", "4a", 0, 0.25, 0.125], ["Zn", "4b", 0, 0.25, 0.625], ["F", "16f", 0.1871, 0.0066, 0.2838]], "relaxed_in": "r²SCAN", "starting_structure": "a calculated one, made by putting other elements into a structure from the Materials Project or the Crystallography Open Database and relaxing it with the learned potential PET-OMat"}, "values": {"sites": {"Cd": {"Vzz_1e21_V_per_m2": -0.41, "asymmetry": 0.0}, "Zn": {"Vzz_1e21_V_per_m2": 2.85, "asymmetry": 0.0, "Vzz_axis": "along c", "isotope": "67Zn", "quadrupole_coupling_size_MHz": 8.41, "highest_NQR_line_MHz": 2.52}, "F": {"Vzz_1e21_V_per_m2": 6.14, "asymmetry": 0.87}}}, "ground_state": {"method": "r²SCAN", "program": "dft", "energy_above_hull_meV_per_atom": 22, "magnetic_order": "none"}, "notes_on_the_results": {"notes": ["Where the asymmetry is near 1, Vzz's sign and axis say little."]}, "run_times": {"this_property": ["r²SCAN single point with electric field gradients (12 atoms, 245 k-points): 12 s on 4 vCPUs (Intel Xeon)."]}}